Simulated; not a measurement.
{"formula": "Li4Cd2Sn", "space_group": "R-3m", "property": "Mössbauer parameters", "of": {"nucleus": "119Sn"}, "method": {"name": "r²SCAN", "program": "dft", "known_error": "In our tests its isomer shifts missed 27 measured ones by 0.12 mm/s on average, and its splittings were typically a quarter off, and too large for tin(II)."}, "notes": ["The parameters are for atoms at rest. Velocities are for the γ ray of 23.87 keV. The splitting has the sign of eQVzz, for the excited level's tabulated quadrupole moment Q of −132 mb (Stone, IAEA, INDC(NDS)-0833, 2021).", "The isomer shift is against CaSnO₃ or SnO₂, from the density at the nucleus by a straight line that is fitted to the measured shifts of 27 sites. How well it ranks similar crystals hasn't been tested.", "Spin–orbit coupling is left out, which can move the gradients at and beside Sn. In our tests it moved some heavy elements' by next to nothing, and Bi's in Bi₂Se₃ by over half."], "structure": {"cell": {"a": 4.711, "c": 20.22}, "sites": [["Li", "6c", 0, 0, 0.2838], ["Li", "6c", 0, 0, 0.4235], ["Cd", "6c", 0, 0, 0.1428], ["Sn", "3a", 0, 0, 0]], "relaxed_in": "r²SCAN", "starting_structure": "a guess, made by putting other elements into another crystal's structure, and relaxing or resizing it with learned potentials"}, "values": {"sites": {"Sn": {"isomer_shift_mm_per_s": 1.84, "quadrupole_splitting_mm_per_s": -0.37, "Vzz_1e21_V_per_m2": 4.46, "asymmetry": 0, "Vzz_axis": "along c (towards a neighbouring Cd)"}}}, "ground_state": {"method": "r²SCAN", "program": "dft", "energy_above_hull_meV_per_atom": 2, "magnetic_order": "none"}, "notes_on_the_results": {"notes": ["By Löwdin's projections, Sn's valence shell holds 1.61 s and 4.21 p electrons, of which the p orbital along the axis of Vzz holds 1.39 electrons, and the two across it 1.41 each on average. These counts move charge from anions to cations, so they compare only between sites with like neighbours, and to about 0.03 electron. In our tests an imbalance of under 0.2 electron followed the gradient poorly. In a few test crystals an s electron was worth about +3.6 mm/s of shift, and a p electron −0.4."]}, "run_times": {"this_property": ["r²SCAN single point with electric field gradients (7 atoms, 3,136 k-points): 10 s on 16 vCPUs (Intel Xeon).", "r²SCAN single point with electric field gradients (7 atoms, 1,568 k-points): 23 s on 4 vCPUs (Intel Xeon).", "r²SCAN single point (7 atoms, 864 k-points): 20 s on 4 vCPUs (Intel Xeon).", "Together these used 5.5 vCPU-minutes."]}}